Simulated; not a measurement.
{"title": "On InF₃(01-12), one In atom takes 1 THF", "sort": "ligand addition", "process": "A model of a step in thermal atomic layer etching. Materials and reagents are varied systematically, so this pair needn't be a known or workable etch.", "surface": "InF₃(01-12). The reacting atom is one of the top In atoms, chosen for its low coordination. It starts with 6 F as neighbours, of which no F is terminal.", "notation": "Each energy is that of its equation's right side less the left, so it's negative where energy is released. What isn't in square brackets is a gas. THF is tetrahydrofuran.", "series": [{"series": "On fluorides and fluorinated surfaces, a metal atom takes 1 THF", "what_changes": "the surface", "here": "InF₃(01-12)"}, {"series": "On InF₃(01-12), one In atom takes 1 of a neutral base", "what_changes": "the ligand", "here": "THF"}, {"series": "On InF₃(01-12), one In atom takes one THF after another", "what_changes": "their number", "here": 1}], "method": {"slab": "The slab was cut from the crystal, at r²SCAN+rVV10's lattice, as a stoichiometric and nonpolar one whose ending the learned potential PET-MAD chose. Both its sides were relaxed in r²SCAN+rVV10 before its lowest atoms were held. As it relaxed, the face rebuilt itself, so that its top octahedra share edges in pairs, and none has a terminal F. For this record DFT relaxed all but the 24 held atoms of the slab's 96 (In₂₄F₇₂), in a periodic cell of 11.46 by 11.74 Å at 61° (1.17 nm²) that is 30 Å high.", "dft": "Plane-wave PAW DFT in our DFT code, with a cutoff of 570 eV (around which the plane waves fade out), the Γ point alone, Gaussian smearing of 0.02 eV and a dipole correction. Each gas is one molecule in a box, at the same cutoff. Structures were converged on r²SCAN+rVV10's own forces, to 0.03 eV/Å unless a doubt says otherwise, by our optimiser, in which a learned potential only chooses the next point. Each energy is then a single point with a search for lower electronic states, magnetic ones included. The values in HSE06-D3(BJ), rev-vdW-DF2, RPBE and ωB97M-V are such single points on r²SCAN+rVV10's structures, and not those methods' own minima or saddles. RPBE has no dispersion term, so can put a state that dispersion binds, as it does a large adsorbed molecule, far too high.", "search": "Each changed surface was searched with the potential PET-MAD-S 1.6, learned from r²SCAN without spin, with D3(BJ) added, in 192 to 480 relaxations from random starts, short hot dynamics, ligands placed anew and hops of anions. Only forms in which every ligand is whole and bonded to the reacting atom, and no other metal atom has moved by over 1.6 Å, were counted. Those counts include a deeper search, from new starts and with more moves of anions, for the surface without its In atom and 3 F. The vacancy was also searched without the limit on moves, which found nothing over 0.1 eV below the given form. More starts were then made from these states' forms and their relatives' (with other ligands, or more or fewer, on this slab or a like one), and most were first relaxed and ranked with a second learned potential. Such a start led DFT to the given form of [the surface without its In atom and 3 F]. This record's counts and times leave out that ranking, and the starts that weren't kept. Molecules' shapes and spins were searched with the learned potential OrbMol-v2. DFT relaxed the lowest one or few of each, and its own lowest is given. A lower form may exist.", "crystal": "The bulk crystal is InF₃ in the space group R-3c, relaxed in r²SCAN+rVV10, with a 5×5×5 mesh of k-points."}, "known_errors": ["This sort of step hasn't been checked against measurements on surfaces.", "A search with twice the effort and another seed led DFT to a form of one of the changed surfaces over 0.1 eV lower in 11 of 46 repeated cases (by up to 1.33 eV). Those repeats were made without any deeper search. On halides, slabs with 1.5 to 2.1 times the atoms changed 12 cases' energies by 0.076 eV on average (2.1% of their mean size), and by at most 0.22. VASP, on the same structures and where it found the same total moments, changed 26 cases' energies by 0.035 eV on average (1.3% of their mean size), and by at most 0.18. A finer k-mesh changed 24 cases' energies by 0.007 eV on average (0.2% of their mean size), and by at most 0.08.", "With two or more ligands on the atom, one search alone can miss a far lower form. ", "Molecules and crystals passed our check of the changes between like cases, against measured or tabulated enthalpies, which include the vibrations that these energies lack. r²SCAN+rVV10's mean errors, with their shares of the enthalpies' mean size, were 0.17 eV (5%) for 19 sublimations of halides, 0.10 eV (9%) for 13 gaseous dimers and adducts, 0.31 eV (33%) for 9 gas reactions that each exchange two to four F for Cl (half of it from InF₃ alone) and 0.33 eV (35%) for 4 reactions that form gaseous acetylacetonates. In the first two groups its values mostly lie above the enthalpies. On r²SCAN+rVV10's structures the four shares were 4, 8, 50 and 52% in HSE06-D3(BJ); 11, 10, 39 and 46% in rev-vdW-DF2; 43, 42, 41 and 53% in RPBE; 4, 5, 35 and 24% in ωB97M-V.", "Energies are electronic ones, extrapolated to no smearing, with no zero-point, thermal or entropy terms and no spin–orbit coupling. They hold for this slab and coverage, and the slab's size wasn't varied for this case.", "These are differences between minima. No barrier was calculated, nor any decomposition of the ligands, and each gas is the one written molecule, though some would condense or form larger ones."], "values": [{"quantity": "energy to take up the last ligand", "definition": "[the starting surface] + THF → [the surface with 1 THF on its In atom]", "eV": {"r²SCAN+rVV10": -1.06, "HSE06-D3(BJ)": -0.99, "rev-vdW-DF2": -0.95, "RPBE": -0.19, "ωB97M-V": -1.04}, "agreement": "The 4 methods with dispersion agree on the sign, and span 0.11 eV, or 10% of r²SCAN+rVV10's value. RPBE, without dispersion, has the same sign as r²SCAN+rVV10."}, {"quantity": "energy for the atom to leave with its ligands", "definition": "[the surface with 1 THF on its In atom] → [the surface without its In atom and 3 F] + InF₃(THF)", "eV": {"r²SCAN+rVV10": 4.51, "HSE06-D3(BJ)": 4.1, "rev-vdW-DF2": 3.58, "RPBE": 1.82, "ωB97M-V": 4.34}, "agreement": "The 4 methods with dispersion agree on the sign, and span 0.93 eV, or 21% of r²SCAN+rVV10's value. RPBE, without dispersion, has the same sign as r²SCAN+rVV10."}, {"quantity": "energy for the atom to leave as its plain halide", "definition": "[the starting surface] → [the surface without its In atom and 3 F] + InF₃", "eV": {"r²SCAN+rVV10": 4.86, "HSE06-D3(BJ)": 4.41, "rev-vdW-DF2": 3.85, "RPBE": 2.49, "ωB97M-V": 4.68}, "agreement": "The 4 methods with dispersion agree on the sign, and span 1.01 eV, or 21% of r²SCAN+rVV10's value. RPBE, without dispersion, has the same sign as r²SCAN+rVV10."}, {"quantity": "energy of the whole removal from this site", "definition": "[the starting surface] + THF → [the surface without its In atom and 3 F] + InF₃(THF)", "eV": {"r²SCAN+rVV10": 3.45, "HSE06-D3(BJ)": 3.12, "rev-vdW-DF2": 2.63, "RPBE": 1.63, "ωB97M-V": 3.3}, "agreement": "The 4 methods with dispersion agree on the sign, and span 0.82 eV, or 24% of r²SCAN+rVV10's value. RPBE, without dispersion, has the same sign as r²SCAN+rVV10."}, {"quantity": "energy of the whole removal from the bulk crystal", "definition": "[one In atom's share of the bulk crystal] + THF → InF₃(THF)", "eV": {"r²SCAN+rVV10": 2.26, "HSE06-D3(BJ)": 2.04, "rev-vdW-DF2": 1.72, "RPBE": 1.08, "ωB97M-V": 2.13}, "agreement": "The 4 methods with dispersion agree on the sign, and span 0.54 eV, or 24% of r²SCAN+rVV10's value. RPBE, without dispersion, has the same sign as r²SCAN+rVV10."}], "notes": ["With 1 THF, 1 of the surface's own F has gone to a new site, and that state's energy includes this, on which the methods can differ much."], "states": {"about": "All of these are r²SCAN+rVV10's, unless a key names another method. An atom's number is its place in the cell, and a bonded neighbour is any atom within about 1.3 times the sum of the covalent radii. A slab's gap and edges are those of the whole thin slab at its k-points, surface states and underside included, so they aren't the material's own. Where a molecule has no bound empty level, its LUMO is a state of its box. The dipole is the whole cell's, and is positive where its positive end is on top. Numbers differ from state to state. Positions are those of the reacting atom, its ligands and their bonded neighbours, or of the atoms around a vacancy, with the vacuum along +z.", "each": [{"state": "the starting surface", "formula": "In₂₄F₇₂", "bonded_neighbours_Å": {"In22": "F41 2.08, F42 2.08, F74 2.09, F86 2.09, F88 2.10, F91 2.13"}, "bonds_that_tie_it_to_the_surface_Å": {"In22": [2.08, 2.08, 2.09, 2.09, 2.1, 2.13]}, "bader_charges_e": {"In22": 2.23}, "gap_eV": {"r²SCAN+rVV10": 4.75, "HSE06-D3(BJ)": 6.19}, "band_edges_from_the_vacuum_eV": {"r²SCAN+rVV10": {"highest_filled": -9.62, "lowest_empty": -4.87}, "HSE06-D3(BJ)": {"highest_filled": -10.73, "lowest_empty": -4.55}}, "dipole_e_Å": -0.01, "positions_Å": "In22 2.01 -0.08 14.93; F41 0.46 1.10 15.64; F42 1.37 0.62 13.08; F74 3.32 1.38 15.64; F86 3.42 -1.03 13.72; F88 0.45 -1.48 14.90; F91 3.22 -1.28 16.20"}, {"state": "the surface with 1 THF on its In atom", "formula": "In₂₄C₄H₈OF₇₂", "other_starts_relaxed_by_dft_lie_higher_by_eV": [0.04, 0.07, 0.12], "bonded_neighbours_Å": {"In22": "F86 2.04, F42 2.06, F41 2.06, F88 2.10, F74 2.11, O97 2.15"}, "bonds_that_tie_it_to_the_surface_Å": {"In22": [2.04, 2.06, 2.06, 2.1, 2.11]}, "ligands'_bonds_to_metal_atoms_Å": ["THF: O97–In22 2.15"], "rise_from_its_starting_place_Å": 0.07, "bader_charges_e": {"In22": 2.22, "O97": -1.11, "sum over the ligands": 0.12}, "gap_eV": {"r²SCAN+rVV10": 3.02, "HSE06-D3(BJ)": 4.23}, "band_edges_from_the_vacuum_eV": {"r²SCAN+rVV10": {"highest_filled": -7.13, "lowest_empty": -4.11}, "HSE06-D3(BJ)": {"highest_filled": -8.02, "lowest_empty": -3.79}}, "dipole_e_Å": 0.45, "positions_Å": "In22 1.81 -0.02 15.00; F41 0.12 1.00 15.59; F42 1.43 0.63 13.08; F74 3.23 1.45 15.57; F86 3.41 -1.06 14.28; F88 0.40 -1.56 14.75; O97 1.96 -0.61 17.07; C98 1.27 -1.75 17.67; C99 2.11 -2.07 18.89; C100 2.52 -0.67 19.36; C101 2.80 0.07 18.07; H102 0.26 -1.43 17.93; H103 1.25 -2.54 16.93; H104 1.55 -2.62 19.64; H105 2.99 -2.64 18.59; H106 3.41 -0.69 20.00; H107 1.71 -0.20 19.92; H108 3.82 -0.04 17.73; H109 2.49 1.12 18.08"}, {"state": "THF", "formula": "C₄H₈O", "bader_charges_e": {"O1": -1.09}}, {"state": "the surface without its In atom and 3 F", "formula": "In₂₃F₆₉", "other_starts_relaxed_by_dft_lie_higher_by_eV": [0.22, 0.49, 0.71, 0.75], "bonded_neighbours_Å": {"F41": "In21 2.05, In8 2.10", "In21": "F40 1.93, F34 2.05, F41 2.05, F81 2.09, F69 2.09", "F40": "In21 1.93", "F84": "In9 2.07, In23 2.17", "F72": "In20 2.10, In17 2.14", "In23": "F59 2.07, F75 2.09, F68 2.10, F87 2.10, F74 2.15, F84 2.17", "F87": "In23 2.10, In9 2.14", "In9": "F84 2.07, F77 2.09, F82 2.10, F88 2.10, F43 2.10, F87 2.14"}, "gap_eV": {"r²SCAN+rVV10": 3.93, "HSE06-D3(BJ)": 5.39}, "dipole_e_Å": -0.36, "positions_Å": "In9 -5.19 -0.58 14.92; In21 -0.12 1.24 14.42; In23 -7.16 -3.26 14.96; F40 -0.06 1.31 16.34; F41 1.30 0.51 13.12; F72 3.00 3.24 15.85; F84 -6.94 -1.30 14.07; F87 -6.02 -2.05 16.24"}, {"state": "InF₃(THF)", "formula": "InC₄H₈OF₃", "bonded_neighbours_Å": {"In1": "F4 1.94, F3 1.95, F2 1.95, O5 2.19"}, "bader_charges_e": {"In1": 2.07, "F2": -0.73, "F3": -0.73, "F4": -0.72, "O5": -1.1}, "homo_lumo_gap_eV": {"r²SCAN+rVV10": 5.46, "HSE06-D3(BJ)": 6.64}, "positions_Å": "In1 6.90 8.81 8.89; F2 6.38 7.30 7.76; F3 7.05 10.56 8.04; F4 6.43 8.73 10.77; O5 9.05 8.37 8.81; C6 9.97 9.37 8.25; C7 10.66 8.63 7.13; C8 10.81 7.22 7.72; C9 9.48 7.02 8.42; H10 9.37 10.22 7.94; H11 10.66 9.66 9.04; H12 11.62 9.08 6.87; H13 10.03 8.61 6.24; H14 11.63 7.19 8.43; H15 10.98 6.46 6.96; H16 8.70 6.62 7.76; H17 9.54 6.43 9.33"}, {"state": "InF₃", "formula": "InF₃", "bonded_neighbours_Å": {"In1": "F4 1.92, F3 1.92, F2 1.92"}, "bader_charges_e": {"In1": 2.05, "F4": -0.68}}]}, "run_times": ["r²SCAN+rVV10 relaxation in our DFT code, with the learned potential PET-MAD choosing the steps, 15 runs (92 to 109 atoms): 27 to 75 s each on 16 vCPUs (AMD EPYC, AMD EPYC 9755, Intel Xeon).", "r²SCAN+rVV10 single point in our DFT code, with a search for lower electronic states, 15 runs (92 to 109 atoms): 34 to 144 s each on 16 vCPUs (AMD EPYC, AMD EPYC 9755, Intel Xeon).", "search for low forms with the learned potential PET-MAD and D3(BJ), 5 runs (92 to 109 atoms): 1,902 to 2,732 s each on 16 vCPUs (AMD EPYC).", "search for low forms with the learned potential PET-MAD and D3(BJ) (96 atoms): 1,426 s on 32 vCPUs (AMD EPYC).", "rev-vdW-DF2 single point in our DFT code, with a search for lower electronic states, 4 runs (92 to 109 atoms): 29 to 124 s each on 16 vCPUs (AMD EPYC, AMD EPYC 9755, Intel Xeon).", "RPBE single point in our DFT code, with a search for lower electronic states, 4 runs (92 to 109 atoms): 19 to 54 s each on 16 vCPUs (AMD EPYC, AMD EPYC 9755).", "HSE06-D3(BJ) single point in our DFT code, with a search for lower electronic states, 2 runs (92 to 96 atoms): 15 s each on one H200.", "ωB97M-V single point in our DFT code, with a search for lower electronic states, 2 runs (92 to 96 atoms): 20 to 52 s each on one H200.", "HSE06-D3(BJ) single point in our DFT code, with a search for lower electronic states, 2 runs (92 to 109 atoms): 12 to 21 s each on one H100.", "ωB97M-V single point in our DFT code, with a search for lower electronic states, 2 runs (92 to 109 atoms): 25 to 30 s each on one H100.", "search for a molecule's low forms with the learned potential OrbMol-v2, 3 runs (4 to 17 atoms): 20 to 46 s each on 8 vCPUs (AMD EPYC).", "r²SCAN+rVV10 relaxation of a molecule in our DFT code, with the learned potential OrbMol-v2 choosing the steps, 3 runs (4 to 17 atoms): 16 to 73 s each on 16 vCPUs (AMD EPYC, Intel Xeon).", "r²SCAN+rVV10 single point of a molecule in our DFT code, with a search for lower electronic states, 2 runs (4 to 13 atoms): 34 to 41 s each on 8 vCPUs (AMD EPYC).", "rev-vdW-DF2 single point of a molecule in our DFT code, with a search for lower electronic states, 2 runs (4 to 13 atoms): 21 to 26 s each on 8 vCPUs (AMD EPYC).", "RPBE single point of a molecule in our DFT code, with a search for lower electronic states, 2 runs (4 to 13 atoms): 11 to 13 s each on 8 vCPUs (AMD EPYC).", "HSE06-D3(BJ) single point of a molecule in our DFT code, with a search for lower electronic states, 2 runs (4 to 13 atoms): 23 to 38 s each on 8 vCPUs (AMD EPYC).", "a run of our DFT code that needed more memory (13 atoms): 41 s on 8 vCPUs (AMD EPYC).", "ωB97M-V single point of a molecule in our DFT code, with a search for lower electronic states (13 atoms): 18 s on one H200.", "r²SCAN+rVV10 single point of a molecule in our DFT code, with a search for lower electronic states (17 atoms): 37 s on 16 vCPUs (AMD EPYC).", "rev-vdW-DF2 single point of a molecule in our DFT code, with a search for lower electronic states (17 atoms): 46 s on 16 vCPUs (AMD EPYC 9755).", "RPBE single point of a molecule in our DFT code, with a search for lower electronic states (17 atoms): 23 s on 16 vCPUs (Intel Xeon).", "HSE06-D3(BJ) single point of a molecule in our DFT code, with a search for lower electronic states (17 atoms): 56 s on 16 vCPUs (Intel Xeon).", "ωB97M-V single point of a molecule in our DFT code, with a search for lower electronic states (17 atoms): 202 s on 16 vCPUs (AMD EPYC 9755).", "ωB97M-V single point of a molecule in our DFT code, with a search for lower electronic states (4 atoms): 58 s on 8 vCPUs (AMD EPYC).", "r²SCAN+rVV10 single point of the bulk crystal in our DFT code, with a search for lower electronic states (8 atoms): 4 s on 16 vCPUs (AMD EPYC).", "rev-vdW-DF2 single point of the bulk crystal in our DFT code, with a search for lower electronic states (8 atoms): 5 s on 16 vCPUs (AMD EPYC).", "RPBE single point of the bulk crystal in our DFT code, with a search for lower electronic states (8 atoms): 4 s on 16 vCPUs (AMD EPYC).", "HSE06-D3(BJ) single point of the bulk crystal in our DFT code, with a search for lower electronic states (8 atoms): 83 s on 16 vCPUs (AMD EPYC).", "ωB97M-V single point of the bulk crystal in our DFT code, with a search for lower electronic states (8 atoms): 22 s on one H200."]}